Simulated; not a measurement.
{"formula": "Na2DyWO4(PO4)", "space_group": "Ibca", "property": "band gap", "method": {"name": "HSE06, without phonons or spin–orbit coupling, but for the values that name the coupling", "program": "our DFT code"}, "notes": ["Real 4f levels can lie within the gap, and absorb light below it.", "Coordinates of k are in the reciprocal axes of the conventional cell.", "The remaining notes are on the crystal's structure and ground state.", "Dy is calculated as trivalent, with its 4f electrons held in the core, so their moment and levels are left out. Its PAW file is pslibrary's, regenerated with an added f projector that was set by agreement with VASP.", "The ground state's values with spin–orbit coupling are our DFT code's without it, plus the changes that VASP finds in r²SCAN, since our DFT code can't add it with our PAW files that hold 4f electrons in the core."], "values": {"band_gap_eV": 6.46, "gap_type": "indirect, but nearly direct", "valence_top_at": "zone-boundary point k = (0, 0, 1)", "conduction_bottom_at": "Γ", "least_direct_gap_eV": 6.48, "least_direct_gap_at": "Γ", "band_gap_with_spin_orbit_eV": 6.42, "least_direct_gap_with_spin_orbit_eV": 6.43}, "structure": {"cell": {"a": 6.885, "b": 12.09, "c": 17.962}, "sites": [["Na", "16f", 0.0068, 0.0512, 0.1544], ["Dy", "8d", 0.25, 0.3212, 0], ["W", "8e", 0, 0.25, 0.3215], ["P", "8d", 0.25, 0.0684, 0], ["O", "16f", 0.0393, 0.1295, 0.7677], ["O", "16f", 0.0749, 0.1476, 0.0071], ["O", "16f", 0.21, 0.227, 0.3784], ["O", "16f", 0.2393, 0.0074, 0.5684]], "relaxed_in": "r²SCAN", "starting_structure": "a calculated one from the Materials Project"}, "ground_state": {"method": "r²SCAN", "program": "our DFT code", "energy_above_hull_meV_per_atom": 24, "band_gap_eV": 5.38, "band_gap_with_spin_orbit_eV": 5.34, "magnetic_order_without_4f_moments": "none"}, "notes_on_the_results": {"notes": ["The gap with spin–orbit coupling is HSE06's, less the 0.04 eV that the coupling takes from the gap in VASP's r²SCAN on this structure. That is only an estimate. The least direct gap with it is estimated in the same way. The coupling can't be added in our DFT code, since our PAW files with 4f electrons in the core are only scalar-relativistic."], "on_the_method": {"known_error": "In our tests on 35 oxides of early transition metals to which it gave over 4 eV, HSE06's gap was always wider than the measured one, mostly an edge of absorption, by 1.0 eV on average."}}, "run_times": {"this_property": ["Our DFT code, HSE06 single point with band energies (52 atoms, 16 k-points, bands at 4 k-points): 7.5 min on 32 vCPUs (AMD EPYC)."]}}